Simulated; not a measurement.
{"series": "Ions by the loss of Br from BClₙBr, in the gas", "what_changes": "the number of Cl ligands, n", "about": "These values are gathered from the members' own records, and the series may have further members that aren't given here. A pair of members is compared in the methods that have both. The methods disagree on it if two put it in opposite orders, each by more than any stated margin, and it's otherwise too close to tell if one is within that margin. Signs are counted likewise. A percentage is null where the mean size is within the margin. Agreement between methods doesn't show that they're right.", "quantities": [{"quantity": "the threshold at 0 K of dissociative attachment, with the electron on what is lost, in eV", "methods_and_checks": ["A threshold is the least energy that an electron has to bring for the parts at rest, with no barrier or resonance calculated, and a negative one means that the step gives out energy. Single points in PySCF, in a triple-zeta basis with diffuse functions (quadruple zeta for CCSD(T)), on ωB97X-D3(BJ) structures, with a shared spin–orbit shift and, unless the value is vertical, zero-point energy. A member may never have been made. Each ion has the lowest form that any start reached. Other isomers weren't searched for, and may lie lower. Thresholds of attachment aren't checked against measurements."], "members": [{"member": "e⁻ + BBr → B + Br⁻", "ωB97M-V": 1.14, "PBE0-D3(BJ)": 1.15, "r²SCAN-D4": 1.12, "B2GP-PLYP-D3(BJ)": 1.03, "CCSD(T)": 1.06}, {"member": "e⁻ + BClBr → BCl + Br⁻", "ωB97M-V": -0.71, "PBE0-D3(BJ)": -0.25, "r²SCAN-D4": -0.17, "B2GP-PLYP-D3(BJ)": -0.48, "CCSD(T)": -0.75}, {"member": "e⁻ + BCl2Br → BCl2 + Br⁻", "ωB97M-V": 1.05, "PBE0-D3(BJ)": 0.97, "r²SCAN-D4": 0.84, "B2GP-PLYP-D3(BJ)": 0.98, "CCSD(T)": 0.97}], "agreement": {"margin": 0.05, "all methods": {"on_each_member's_sign": {"agree": 3, "disagree": 0}, "on_each_pair's_order": {"agree": 2, "disagree": 0, "too_close_to_tell": 1}}, "PBE0-D3(BJ) against ωB97M-V": {"on_each_member's_sign": {"agree": 3, "disagree": 0}, "on_each_pair's_order": {"agree": 3, "disagree": 0}, "mean_difference": 0.13, "mean_absolute_difference_as_percent_of_the_mean_size": 19.0, "mean_absolute_difference_in_changes_between_members_as_percent_of_their_mean_size": 29.2}, "r²SCAN-D4 against ωB97M-V": {"on_each_member's_sign": {"agree": 3, "disagree": 0}, "on_each_pair's_order": {"agree": 3, "disagree": 0}, "mean_difference": 0.103, "mean_absolute_difference_as_percent_of_the_mean_size": 26.6, "mean_absolute_difference_in_changes_between_members_as_percent_of_their_mean_size": 40.5}, "B2GP-PLYP-D3(BJ) against ωB97M-V": {"on_each_member's_sign": {"agree": 3, "disagree": 0}, "on_each_pair's_order": {"agree": 2, "disagree": 0, "too_close_to_tell": 1}, "mean_difference": 0.0167, "mean_absolute_difference_as_percent_of_the_mean_size": 14.1, "mean_absolute_difference_in_changes_between_members_as_percent_of_their_mean_size": 18.4}, "CCSD(T) against ωB97M-V": {"on_each_member's_sign": {"agree": 3, "disagree": 0}, "on_each_pair's_order": {"agree": 3, "disagree": 0}, "mean_difference": -0.0667, "mean_absolute_difference_as_percent_of_the_mean_size": 6.9, "mean_absolute_difference_in_changes_between_members_as_percent_of_their_mean_size": 2.2}}}, {"quantity": "the threshold at 0 K of dissociative ionisation, in eV", "methods_and_checks": ["A threshold is the least energy that an electron has to bring for the parts at rest, with no barrier or resonance calculated, and a negative one means that the step gives out energy. Single points in PySCF, in a triple-zeta basis with diffuse functions (quadruple zeta for CCSD(T)), on ωB97X-D3(BJ) structures, with a shared spin–orbit shift and, unless the value is vertical, zero-point energy. A member may never have been made. Each ion has the lowest form that any start reached. Other isomers weren't searched for, and may lie lower. The check that follows covers only the members that are marked as within it. On 16 measured thresholds of dissociative ionisation (of halomethanes, three hydrides and three carbonyls), ωB97M-V is off by a mean of 0.25 eV (2.1%), which passes the limit of 3% that was set beforehand, as do its trends."], "members": [{"member": "e⁻ + BBr → B⁺ + Br + 2 e⁻", "ωB97M-V": 12.62, "PBE0-D3(BJ)": 13.05, "r²SCAN-D4": 13.2, "B2GP-PLYP-D3(BJ)": 12.73, "CCSD(T)": 12.55}, {"member": "e⁻ + BClBr → BCl⁺ + Br + 2 e⁻", "ωB97M-V": 12.45, "PBE0-D3(BJ)": 12.72, "r²SCAN-D4": 12.7, "B2GP-PLYP-D3(BJ)": 12.5, "CCSD(T)": 12.51}, {"member": "e⁻ + BCl2Br → BCl2⁺ + Br + 2 e⁻", "ωB97M-V": 11.49, "PBE0-D3(BJ)": 11.67, "r²SCAN-D4": 11.65, "B2GP-PLYP-D3(BJ)": 11.52, "CCSD(T)": 11.58}], "agreement": {"margin": 0.05, "all methods": {"on_each_member's_sign": {"agree": 3, "disagree": 0}, "on_each_pair's_order": {"agree": 2, "disagree": 0, "too_close_to_tell": 1}}, "PBE0-D3(BJ) against ωB97M-V": {"on_each_member's_sign": {"agree": 3, "disagree": 0}, "on_each_pair's_order": {"agree": 3, "disagree": 0}, "mean_difference": 0.293, "mean_absolute_difference_as_percent_of_the_mean_size": 2.4, "mean_absolute_difference_in_changes_between_members_as_percent_of_their_mean_size": 22.1}, "r²SCAN-D4 against ωB97M-V": {"on_each_member's_sign": {"agree": 3, "disagree": 0}, "on_each_pair's_order": {"agree": 3, "disagree": 0}, "mean_difference": 0.33, "mean_absolute_difference_as_percent_of_the_mean_size": 2.7, "mean_absolute_difference_in_changes_between_members_as_percent_of_their_mean_size": 37.2}, "B2GP-PLYP-D3(BJ) against ωB97M-V": {"on_each_member's_sign": {"agree": 3, "disagree": 0}, "on_each_pair's_order": {"agree": 3, "disagree": 0}, "mean_difference": 0.0633, "mean_absolute_difference_as_percent_of_the_mean_size": 0.5, "mean_absolute_difference_in_changes_between_members_as_percent_of_their_mean_size": 7.1}, "CCSD(T) against ωB97M-V": {"on_each_member's_sign": {"agree": 3, "disagree": 0}, "on_each_pair's_order": {"agree": 2, "disagree": 0, "too_close_to_tell": 1}, "mean_difference": 0.0267, "mean_absolute_difference_as_percent_of_the_mean_size": 0.6, "mean_absolute_difference_in_changes_between_members_as_percent_of_their_mean_size": 14.2}}}, {"quantity": "the threshold at 0 K of dissociative attachment, with the electron on what remains, in eV", "methods_and_checks": ["A threshold is the least energy that an electron has to bring for the parts at rest, with no barrier or resonance calculated, and a negative one means that the step gives out energy. Single points in PySCF, in a triple-zeta basis with diffuse functions (quadruple zeta for CCSD(T)), on ωB97X-D3(BJ) structures, with a shared spin–orbit shift and, unless the value is vertical, zero-point energy. A member may never have been made. Each ion has the lowest form that any start reached. Other isomers weren't searched for, and may lie lower. Thresholds of attachment aren't checked against measurements."], "members": [{"member": "e⁻ + BBr → B⁻ + Br", "ωB97M-V": 4.05, "PBE0-D3(BJ)": 3.95, "r²SCAN-D4": 3.87, "B2GP-PLYP-D3(BJ)": 4.04, "CCSD(T)": 4.07}, {"member": "e⁻ + BClBr → BCl⁻ + Br", "ωB97M-V": 2.65, "PBE0-D3(BJ)": 2.9, "r²SCAN-D4": 2.96, "B2GP-PLYP-D3(BJ)": 2.82, "CCSD(T)": 2.64}, {"member": "e⁻ + BCl2Br → BCl2⁻ + Br", "ωB97M-V": 2.85, "PBE0-D3(BJ)": 3.07, "r²SCAN-D4": 3.08, "B2GP-PLYP-D3(BJ)": 2.99, "CCSD(T)": 2.8}], "agreement": {"margin": 0.05, "all methods": {"on_each_member's_sign": {"agree": 3, "disagree": 0}, "on_each_pair's_order": {"agree": 3, "disagree": 0}}, "PBE0-D3(BJ) against ωB97M-V": {"on_each_member's_sign": {"agree": 3, "disagree": 0}, "on_each_pair's_order": {"agree": 3, "disagree": 0}, "mean_difference": 0.123, "mean_absolute_difference_as_percent_of_the_mean_size": 6.0, "mean_absolute_difference_in_changes_between_members_as_percent_of_their_mean_size": 25.0}, "r²SCAN-D4 against ωB97M-V": {"on_each_member's_sign": {"agree": 3, "disagree": 0}, "on_each_pair's_order": {"agree": 3, "disagree": 0}, "mean_difference": 0.12, "mean_absolute_difference_as_percent_of_the_mean_size": 7.5, "mean_absolute_difference_in_changes_between_members_as_percent_of_their_mean_size": 35.0}, "B2GP-PLYP-D3(BJ) against ωB97M-V": {"on_each_member's_sign": {"agree": 3, "disagree": 0}, "on_each_pair's_order": {"agree": 3, "disagree": 0}, "mean_difference": 0.1, "mean_absolute_difference_as_percent_of_the_mean_size": 3.4, "mean_absolute_difference_in_changes_between_members_as_percent_of_their_mean_size": 12.9}, "CCSD(T) against ωB97M-V": {"on_each_member's_sign": {"agree": 3, "disagree": 0}, "on_each_pair's_order": {"agree": 3, "disagree": 0}, "mean_difference": -0.0133, "mean_absolute_difference_as_percent_of_the_mean_size": 0.8, "mean_absolute_difference_in_changes_between_members_as_percent_of_their_mean_size": 5.0}}}]}